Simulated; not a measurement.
{"formula": "SrPt2O6", "space_group": "P-31m", "property": "relaxed structure and formation energy", "method": {"name": "r²SCAN", "program": "our DFT code", "known_error": "On oxides and halides in our tests, it missed measured formation enthalpies by 0.07 eV per atom and volumes by 1% on average. Its competing phases and elements may have used any of our builds. Put on one zero, their energies agreed within 0.13 meV per atom in nine of ten, but about one magnetic run in fifty ended in another state."}, "notes": ["A learned potential took the relaxation's first steps, and DFT finished it. No distortion of lower symmetry was looked for, except any that an order of spins or orbitals brings, so the crystal may be unstable against one.", "The values with spin–orbit coupling rest on a further run, with no atom moved and the spins started along c. All the others leave it out. In our tests on six compounds, our DFT code and VASP differed by 0.01 eV per atom on average in the coupling's effect on the formation energy.", "The hull is built from a list of measured and predicted phases of these elements, in the same method. Most of those were relaxed by a learned potential and then loosely by DFT, which in a few left the potential's cell as it was.", "In our tests the cohesive energies of 22 transition metals missed by 0.4 eV per atom on average, and a compound carries its elements' errors in proportion.", "The formation energy is relative to fcc Sr (ferromagnetic in r²SCAN, unlike the real metal; the moments lower that metal by about 8 meV per Sr atom), fcc Pt and O₂ molecules.", "Our list of phases has no other structure of this formula, so none was compared.", "Without a U, r²SCAN can turn an insulating oxide or halide with moments into a metal.", "The magnetic orders were compared without spin–orbit coupling, which is strong on Pt, and can change which is lowest.", "r²SCAN can give a metal moments that are too large, or that the real one lacks, and can choose the wrong order."], "caution": "Some of these results are doubtful; see the notes after them.", "structure": {"cell": {"a": 5.247, "c": 5.334}, "sites": [["Sr", "1a", 0, 0, 0], ["Pt", "2d", "1/3", "2/3", 0.5], ["O", "6k", 0.3731, 0, 0.298]], "relaxed_in": "r²SCAN", "before_relaxation": {"source": "a calculated one from the Alexandria database", "space_group": "P-31m", "cell": {"a": 5.325, "c": 5.365}, "sites": [["Sr", "1a", 0, 0, 0], ["Pt", "2d", "1/3", "2/3", 0.5], ["O", "6k", 0.3718, 0, 0.2969]]}}, "values": {"formation_energy_eV_per_atom": -1.15, "energy_above_hull_meV_per_atom": 52, "cohesive_energy_eV_per_atom": 4.51, "band_gap_eV": 0.0, "states_at_fermi_level_per_eV_per_atom": 0.13, "unenhanced_sommerfeld_coefficient_mJ_per_K2_per_mol_of_atoms": 0.31, "density_g_per_cm3": 7.49, "volume_Å3_per_atom": 14.13, "magnetic_order": "antiferromagnetic", "kind_of_order_is_decided_in_this_method": null, "net_moment_μB_per_formula_unit": 0.0, "formation_energy_with_spin_orbit_eV_per_atom": -1.182, "band_gap_with_spin_orbit_eV": 0.0, "states_at_fermi_level_with_spin_orbit_per_eV_per_atom": null, "dimensions_of_bonding": 3, "is_polar": false, "nearest_neighbours_Å": {"Pt–O": 1.97, "Sr–O": 2.52}, "neighbours": {"Sr": "6 O at 2.52 Å [SrO₆ octahedron, angles 84 to 96°]", "Pt": "6 O at 1.97 Å [PtO₆ octahedron, angles 80 to 95°]", "O": "2 Pt at 1.97 Å (100° apart) and 1 Sr at 2.52 Å"}, "shortest_distances_of_other_pairs_Å": {"Pt–Pt": 3.03}, "lowest_mixture_of_other_formulas": [{"formula": "Sr2Pt3O9", "space_group": "I23", "share_of_atoms": 0.583, "formation_energy_eV_per_atom": -1.404, "structure_is_by_analogy": true}, {"formula": "Sr2Pt7O18", "space_group": "P-1", "share_of_atoms": 0.375, "formation_energy_eV_per_atom": -1.017, "structure_is_by_analogy": true}, {"formula": "O2", "space_group": "C2/m", "share_of_atoms": 0.042, "formation_energy_eV_per_atom": -0.028, "structure_is_from": "the Materials Project"}], "energy_above_that_mixture_meV_per_atom": 52}, "notes_on_the_results": {"notes": ["The states at the Fermi level are averaged over about 0.1 eV. Its bands overlap so little that this average may be what gives it most of them, so they and the Sommerfeld coefficient are only rough.", "Through its 6 O, Sr shares corners with 12 Pt. Through its 6 O, Pt shares edges with 3 Pt, and corners with 6 Sr.", "The relaxed crystal is itself among the listed phases, one from Alexandria.", "Any gap is under 0.05 eV, as the valence and conduction bands touch or nearly do. They are at most 0.01 eV apart.", "With spin–orbit coupling it has no gap, as the valence and conduction bands overlap by at least 0.23 eV. Without it there is none, as they touch.", "No value is given for the states at the Fermi level with spin–orbit coupling, since the states vary too steeply with energy there for an average to describe them."]}, "run_times": {"relaxation_and_ground_state": ["The learned potential PET-MAD, first guess at the structure, which DFT may not use (9 atoms): 15 s on 4 vCPUs (Intel Xeon).", "Our DFT code, r²SCAN single point, 6 runs: from 5 s (9 atoms, 150 k-points, light settings) to 10 s (9 atoms, 81 k-points, spin-polarised) on 4 vCPUs (AMD EPYC), summing to 49 s.", "Our DFT code, r²SCAN single point, 8 runs (spin-polarised): from 6 s (18 atoms, 96 k-points, light settings) to 25 s (36 atoms, 48 k-points, light settings) on 16 vCPUs, summing to 99 s.", "Our DFT code, r²SCAN relaxation (9 atoms, 7×7×7 k-mesh, spin-polarised, 6 steps): 12 s on 16 vCPUs (AMD EPYC).", "Our DFT code, r²SCAN single point (9 atoms, 150 k-points, spin-polarised, light settings): 30 s on 4 vCPUs (AMD EPYC).", "Our DFT code, r²SCAN single point with band energies, 3 runs (18 atoms, 500 k-points, spin-polarised): from 13 s (bands at 11 k-points) to 19 s (bands at 40 k-points) on 16 vCPUs (AMD EPYC), summing to 51 s.", "Our DFT code, r²SCAN single point with density of states (18 atoms, 75 k-points, 600-point k-mesh for the density of states, spin-polarised): 16 s on 16 vCPUs (AMD EPYC).", "Our DFT code, r²SCAN+SOC single point with density of states (18 atoms, 75 k-points, 600-point k-mesh for the density of states): 1.9 min on 16 vCPUs (AMD EPYC).", "Our DFT code, r²SCAN+SOC single point with band energies (18 atoms, 75 k-points, bands at 10 k-points): 66 s on 16 vCPUs (AMD EPYC).", "Together these used 1.7 vCPU-hours."]}}